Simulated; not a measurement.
{"material": "amorphous SiO₂/largely crystalline HfO₂ with an oxide layer of 75% Mo and 25% In", "family": "dipole layers between amorphous silica and largely crystalline hafnia", "design": {"dopant": "Mo", "codopant": "In", "share": 25}, "added_cations_1e14_per_cm2": {"In": 1.81, "Mo": 5.44}, "method": "Learned potentials made this structure. NEP89 quenched the two films, and PET-MAD relaxed them, and then, with every mass set to 25 u, melted the middle of the stack at 5000 K, held it at 3200 K for 4.5 ps, cooled it to 1400 K in 9 ps and then to 100 K, and relaxed it. r²SCAN at 500 eV (PAW, Γ point, dipole correction) then relaxed it for up to 12 steps, towards 0.12 eV/Å. Atoms tagged 0 stayed where the potentials put them, and those tagged 2 moved as one body. The undoped stacks' and crystalline oxides' values were calculated beforehand in the DFT code, with the same PAW files. A threshold shift is the vacuum step of a blank, which is the same stack with a layer of HfO₂, less this stack's.", "check_against_measurements": "This method missed its check: for six elements, differences between mean shifts were 0.32 V off, where 0.25 was allowed and predicting no change gives 0.44. That supports a large change's direction, and not its size. The other quantities are unchecked. No measured shift was compared for In. No measured shift was compared for Mo.", "limits": "There is no silicon channel, gate metal or fixed charge, and the layer was put at the interface by hand. The potentials have no explicit long-range electrostatics. PET-MAD's energies favour large dipoles more than r²SCAN's do, so it probably exaggerates differences between layers. The slab's free faces can set its gap. The melt's height is fixed by an assumed volume for each oxide, which the added thickness mostly repeats.", "note": "This is one small glass. Its step scatters from glass to glass by 0.6 to 1.2 V, depending on the layer, so only the mean of many is a prediction. A state's shares are as the DFT code divides it among the atoms, and another division would give other shares.", "zero_of_the_shifts": "The blank only adds HfO₂ to HfO₂, which should shift nothing, yet its vacuum step lies 0.26 ± 0.05 V from that of the stack with no layer, for an unknown cause. So the zero of these shifts is unsure by about that much, and those from the blank were mostly more negative than the measured ones.", "threshold_shift_of_all_cells_V": {"mean": -0.289, "standard_error": 0.073, "cells": 125, "mean_from_the_stack_with_no_layer": -0.028}, "r2SCAN": {"vacuum_step_hafnia_less_silica_eV": -1.086, "slab_gap_eV": 2.049, "highest_filled_state_shares": {"O": 0.95, "Si": 0.0, "Hf": 0.05, "In": 0.0, "Mo": 0.0}, "lowest_empty_state_shares": {"O": 0.36, "Si": 0.0, "Hf": 0.04, "In": 0.0, "Mo": 0.6}, "threshold_shift_V": -0.302, "largest_force_left_eV_per_angstrom": 0.837, "dopants": {"In": {"effective_coordination_number": 5.43, "oxygen_bond_angstrom": 2.171, "share_of_its_oxygens_on_Si": 0.0, "share_of_its_oxygens_on_Hf": 0.64}, "Mo": {"effective_coordination_number": 4.0, "oxygen_bond_angstrom": 1.787, "share_of_its_oxygens_on_Si": 0.08, "share_of_its_oxygens_on_Hf": 0.54}}, "Si_O_Si_bridges": 47, "oxygens_on_one_Si": 2, "O_O_bonds": 0}, "structure_from_the_learned_potentials": {"cell_angstrom": [10.5, 10.5, 30.0], "elements": "O O O Si O O Si Si O O O O O O Si O O Si Si O O O Si O O Si Si Si Si O O O Si Si O O O O O O O O O Si O Si O O O O O O Si Si Si O Si O Si O Si O O Si O Si Si O O O O O O O Hf O O O Hf O O O Hf O O O O Hf Hf Hf O Hf Hf Hf O Hf Hf O Hf O Hf Hf O O O Hf Hf O O O O O Hf O O O Hf O O O Hf Hf O Hf O Hf Hf O O O O O O O O O Hf O O O O O O O O O O In Mo O Mo O O O O O Mo O Mo O Mo O In O O O O O O Mo O O O", "tags": "00101011101100111000011000001111010101111000110011001100011111110000110021212221121112122211212111211121221221111212221222212111111222112222121211111111111111111111111111111", "positions_angstrom": [[1.993, 1.491, 8.602], [4.124, 2.274, 7.205], [2.217, 9.489, 11.899], [9.264, 4.665, 5.681], [8.779, 9.142, 10.022], [5.684, 2.677, 5.174], [4.487, 9.841, 9.223], [3.697, 3.789, 10.993], [8.04, 1.097, 9.827], [8.797, 4.752, 7.235], [6.934, 8.893, 11.952], [1.008, 5.726, 9.356], [2.145, 7.383, 7.665], [10.11, 0.345, 8.357], [6.385, 5.173, 10.463], [9.205, 8.086, 12.621], [3.555, 3.488, 9.422], [0.971, 0.713, 7.594], [4.201, 2.12, 5.599], [4.209, 0.537, 5.237], [8.827, 8.846, 5.69], [3.944, 2.478, 11.884], [8.671, 10.388, 8.953], [0.707, 1.694, 6.312], [6.186, 9.282, 5.67], [2.077, 8.446, 6.432], [9.853, 7.606, 6.0], [4.667, 9.713, 6.058], [4.908, 1.223, 11.599], [4.482, 8.11, 11.977], [7.671, 4.836, 11.37], [6.616, 4.585, 8.948], [0.854, 7.152, 8.63], [9.041, 4.065, 11.012], [7.365, 2.613, 7.304], [5.004, 4.702, 11.121], [4.688, 10.034, 7.646], [3.222, 8.907, 9.635], [1.924, 6.962, 11.424], [0.765, 8.362, 9.717], [4.511, 0.116, 12.708], [10.065, 7.369, 7.626], [2.804, 2.816, 5.026], [7.881, 3.848, 8.222], [4.53, 0.723, 10.085], [8.04, 1.415, 11.43], [1.689, 9.894, 7.037], [1.978, 3.761, 7.303], [10.298, 4.988, 11.471], [6.296, 6.758, 10.468], [3.549, 8.567, 5.757], [7.71, 10.076, 7.694], [3.623, 9.282, 12.723], [1.242, 5.544, 10.965], [2.926, 2.761, 8.172], [8.186, 3.61, 5.008], [1.425, 3.113, 5.918], [5.769, 9.029, 9.719], [8.495, 9.163, 11.623], [8.745, 0.163, 12.178], [5.831, 8.149, 11.063], [8.98, 2.664, 11.813], [6.467, 1.628, 11.79], [2.058, 8.437, 10.685], [9.304, 6.249, 5.264], [7.235, 2.443, 5.682], [7.643, 9.903, 6.083], [7.726, 0.898, 5.391], [8.97, 3.644, 9.435], [2.313, 4.452, 11.458], [0.268, 4.088, 5.347], [0.856, 7.983, 5.449], [8.303, 4.75, 24.94], [6.757, 3.159, 19.286], [1.758, 2.998, 24.564], [1.679, 4.778, 20.671], [8.3, 1.251, 24.936], [0.287, 9.999, 23.179], [9.673, 8.248, 23.465], [0.675, 10.327, 19.266], [5.729, 9.964, 19.826], [0.285, 3.0, 23.177], [5.402, 7.977, 19.582], [4.998, 10.059, 15.582], [9.394, 4.748, 21.367], [3.01, 10.006, 22.981], [4.204, 7.931, 21.192], [1.759, 9.999, 24.566], [1.759, 6.497, 24.56], [7.01, 6.498, 24.568], [1.338, 2.513, 16.055], [2.939, 3.073, 20.864], [4.425, 8.25, 23.462], [5.508, 1.501, 19.56], [3.053, 8.251, 24.932], [7.582, 9.894, 21.0], [8.131, 6.372, 20.904], [6.986, 1.346, 21.022], [7.006, 2.998, 24.565], [9.294, 8.194, 21.22], [8.152, 3.077, 20.867], [8.29, 10.005, 17.379], [0.61, 1.25, 24.992], [4.212, 4.69, 21.326], [3.053, 4.748, 24.93], [9.673, 1.249, 23.465], [2.907, 6.56, 17.498], [5.862, 8.252, 24.992], [5.535, 2.998, 23.174], [9.136, 6.761, 15.433], [9.497, 1.251, 21.3], [4.641, 3.254, 16.22], [10.464, 8.303, 19.569], [3.012, 6.5, 22.976], [8.658, 10.005, 19.382], [5.538, 6.5, 23.178], [4.42, 1.248, 23.465], [0.612, 4.751, 24.99], [2.124, 4.714, 17.661], [8.261, 9.999, 22.981], [7.008, 9.999, 24.564], [9.671, 4.749, 23.465], [8.303, 8.249, 24.938], [5.526, 4.738, 19.749], [0.612, 8.246, 24.991], [2.63, 6.694, 20.905], [0.516, 4.754, 19.012], [4.19, 3.232, 19.155], [6.752, 6.347, 19.168], [6.596, 8.678, 17.624], [6.881, 4.754, 21.224], [8.26, 6.499, 22.982], [0.288, 6.498, 23.17], [5.861, 4.749, 24.989], [4.299, 1.594, 21.179], [9.868, 4.297, 17.243], [4.424, 4.748, 23.46], [5.859, 1.248, 24.991], [3.006, 2.994, 22.977], [3.052, 1.25, 24.94], [9.448, 6.233, 19.252], [8.257, 3.002, 22.98], [1.373, 8.133, 20.986], [5.539, 10.0, 23.172], [1.557, 1.475, 21.321], [1.609, 2.596, 19.11], [1.63, 7.464, 16.237], [8.297, 6.517, 17.43], [5.448, 4.76, 15.674], [1.392, 6.798, 18.914], [5.116, 9.968, 17.24], [4.054, 8.521, 17.889], [4.215, 6.051, 16.012], [6.856, 7.341, 14.199], [6.9, 5.145, 16.676], [9.359, 2.986, 14.773], [0.382, 1.385, 20.043], [4.091, 6.261, 19.198], [1.663, 9.011, 15.322], [3.146, 8.853, 14.201], [10.08, 2.756, 16.269], [4.072, 0.851, 17.99], [2.979, 2.693, 17.376], [1.902, 10.309, 16.397], [9.762, 2.939, 19.528], [9.438, 8.321, 17.671], [9.396, 1.242, 17.031], [0.164, 9.204, 14.532], [6.571, 0.684, 17.655], [8.411, 7.966, 14.372], [6.819, 8.021, 21.061], [8.133, 9.441, 15.361], [5.812, 4.61, 14.042]]}, "structure_after_r2SCAN": {"cell_angstrom": [10.5, 10.5, 30.0], "elements": "O O O Si O O Si Si O O O O O O Si O O Si Si O O O Si O O Si Si Si Si O O O Si Si O O O O O O O O O Si O Si O O O O O O Si Si Si O Si O Si O Si O O Si O Si Si O O O O O O O Hf O O O Hf O O O Hf O O O O Hf Hf Hf O Hf Hf Hf O Hf Hf O Hf O Hf Hf O O O Hf Hf O O O O O Hf O O O Hf O O O Hf Hf O Hf O Hf Hf O O O O O O O O O Hf O O O O O O O O O O In Mo O Mo O O O O O Mo O Mo O Mo O In O O O O O O Mo O O O", "tags": "00101011101100111000011000001111010101111000110011001100011111110000110021212221121112122211212111211121221221111212221222212111111222112222121211111111111111111111111111111", "positions_angstrom": [[1.993, 1.491, 8.602], [4.124, 2.274, 7.205], [2.396, 9.354, 12.015], [9.264, 4.665, 5.681], [8.888, 9.211, 10.077], [5.684, 2.677, 5.174], [4.534, 9.865, 9.235], [3.64, 3.788, 10.991], [8.066, 1.13, 9.799], [8.797, 4.752, 7.235], [7.228, 8.254, 11.857], [0.95, 5.725, 9.363], [2.145, 7.383, 7.665], [10.11, 0.345, 8.357], [6.278, 5.171, 10.357], [9.617, 8.354, 12.702], [3.54, 3.524, 9.412], [0.971, 0.713, 7.594], [4.201, 2.12, 5.599], [4.209, 0.537, 5.237], [8.827, 8.846, 5.69], [3.829, 2.452, 11.866], [8.68, 10.396, 8.958], [0.707, 1.694, 6.312], [6.186, 9.282, 5.67], [2.077, 8.446, 6.432], [9.853, 7.606, 6.0], [4.667, 9.713, 6.058], [4.86, 1.281, 11.473], [4.657, 8.021, 11.984], [7.607, 5.013, 11.273], [6.545, 4.472, 8.91], [0.854, 7.152, 8.63], [8.948, 4.136, 11.027], [7.365, 2.613, 7.304], [4.974, 4.672, 11.165], [4.688, 10.034, 7.646], [3.348, 8.84, 9.69], [1.962, 6.898, 11.433], [0.867, 8.358, 9.741], [4.715, 0.088, 12.548], [10.065, 7.369, 7.626], [2.804, 2.816, 5.026], [7.881, 3.848, 8.222], [4.42, 0.806, 9.975], [7.93, 1.464, 11.383], [1.689, 9.894, 7.037], [1.978, 3.761, 7.303], [10.23, 5.031, 11.498], [5.997, 6.726, 10.041], [3.549, 8.567, 5.757], [7.71, 10.076, 7.694], [3.873, 9.236, 12.718], [1.19, 5.528, 10.968], [2.926, 2.761, 8.172], [8.186, 3.61, 5.008], [1.425, 3.113, 5.918], [5.88, 9.264, 9.9], [8.587, 9.117, 11.685], [8.382, 0.153, 12.226], [5.927, 8.038, 10.96], [8.846, 2.726, 11.827], [6.367, 1.841, 11.582], [2.158, 8.377, 10.731], [9.304, 6.249, 5.264], [7.235, 2.443, 5.682], [7.643, 9.903, 6.083], [7.726, 0.898, 5.391], [8.944, 3.69, 9.457], [2.231, 4.402, 11.442], [0.268, 4.088, 5.347], [0.856, 7.983, 5.449], [9.648, 4.365, 25.248], [8.103, 2.778, 19.605], [3.104, 2.612, 24.872], [3.031, 4.433, 20.994], [9.645, 0.866, 25.243], [1.632, 9.613, 23.486], [11.018, 7.862, 23.773], [1.959, 9.967, 19.569], [7.051, 9.581, 20.177], [1.63, 2.614, 23.484], [6.709, 7.6, 19.895], [6.015, 9.657, 15.909], [10.76, 4.372, 21.634], [4.355, 9.62, 23.288], [5.511, 7.574, 21.514], [3.104, 9.613, 24.874], [3.104, 6.112, 24.867], [8.355, 6.113, 24.875], [2.509, 2.079, 16.561], [4.297, 2.687, 21.187], [5.77, 7.865, 23.77], [6.854, 1.108, 19.852], [4.398, 7.865, 25.24], [8.9, 9.477, 21.325], [9.433, 6.005, 21.199], [8.34, 0.949, 21.304], [8.351, 2.612, 24.872], [10.601, 7.816, 21.543], [9.486, 2.691, 21.166], [9.454, 9.572, 17.684], [1.955, 0.864, 25.3], [5.562, 4.293, 21.645], [4.398, 4.362, 25.238], [11.018, 0.863, 23.772], [4.173, 6.198, 17.814], [7.207, 7.867, 25.3], [6.88, 2.612, 23.482], [9.819, 6.421, 15.401], [10.838, 0.856, 21.586], [5.906, 2.855, 16.474], [11.727, 7.948, 19.852], [4.357, 6.115, 23.284], [9.947, 9.463, 19.662], [6.883, 6.115, 23.485], [5.766, 0.862, 23.772], [1.957, 4.366, 25.298], [3.41, 4.348, 18.019], [9.606, 9.613, 23.289], [8.353, 9.613, 24.872], [11.016, 4.364, 23.773], [9.648, 7.863, 25.246], [6.866, 4.365, 20.073], [1.957, 7.86, 25.298], [3.944, 6.351, 21.223], [1.803, 4.408, 19.423], [5.532, 2.859, 19.453], [8.016, 5.981, 19.547], [7.744, 8.336, 17.92], [8.234, 4.351, 21.546], [9.605, 6.113, 23.29], [1.633, 6.112, 23.478], [7.206, 4.363, 25.297], [5.647, 1.22, 21.483], [11.101, 4.037, 17.558], [5.769, 4.363, 23.768], [7.204, 0.862, 25.298], [4.351, 2.609, 23.285], [4.397, 0.865, 25.248], [10.736, 5.891, 19.543], [9.602, 2.617, 23.288], [2.647, 7.766, 21.249], [6.884, 9.614, 23.479], [2.92, 1.065, 21.668], [2.963, 2.234, 19.486], [2.974, 6.942, 16.359], [9.837, 5.97, 17.499], [6.776, 4.369, 16.053], [2.655, 6.456, 19.17], [6.244, 9.591, 17.559], [5.216, 8.159, 18.258], [5.598, 5.682, 16.438], [7.568, 7.537, 14.442], [8.201, 4.677, 17.112], [10.631, 2.583, 15.155], [1.753, 1.016, 20.383], [5.363, 5.89, 19.526], [2.458, 8.465, 15.548], [3.755, 8.97, 14.309], [11.265, 2.381, 16.688], [5.243, 0.475, 18.325], [4.272, 2.381, 17.718], [2.272, 9.722, 16.687], [11.108, 2.558, 19.82], [10.68, 7.88, 17.81], [10.457, 0.938, 17.42], [1.003, 8.246, 14.64], [7.749, 0.3, 17.969], [9.22, 7.861, 14.531], [8.11, 7.636, 21.409], [9.244, 9.269, 15.649], [7.21, 4.368, 14.425]]}, "run_times": ["melt and quench of 2 cells with the learned potential PET-MAD, 64 runs (173 atoms): 3,303 to 6,552 s each on 4 vCPUs (AMD EPYC).", "r²SCAN relaxation, 128 runs (173 atoms): 122 to 1,024 s each on 16 vCPUs (AMD EPYC, Intel Xeon).", "HSE06 single point, 3 runs (173 atoms): 577 to 1,211 s each on 16 vCPUs (AMD EPYC, Intel Xeon)."]}